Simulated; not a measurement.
{"formula": "CaB6", "space_group": "Pm-3m", "property": "the elastic constants, and the bulk, shear and Young's moduli", "method": {"name": "small strains, starting from the crystal as relaxed in revTPSS", "program": "VASP 6.6.1", "run_in": "revTPSS", "as_run": ["VASP strained the relaxed crystal, in revTPSS."], "in_general": "The cell is strained slightly along each independent direction, its atoms are relaxed, and the elastic constants are read from the stresses, in the ground state's own method and magnetic order. The moduli are Hill's means for a dense polycrystal at 0 K. They say how a perfect crystal gives at first, and nothing of when it yields or breaks. Our DFT code, VASP or ABINIT gives the forces and stresses, and our own scripts fit the constants to them. Outside our DFT code they also relax the atoms, and they correct VASP's stress for its cutoff."}, "notes": ["VASP strained the relaxed crystal, in revTPSS."], "caution": "Some of these results are doubtful; see the notes after them.", "structure": {"cell": {"a": 4.131}, "sites": [["Ca", "1a", 0, 0, 0], ["B", "6f", 0.2011, 0.5, 0.5]], "relaxed_in": "revTPSS", "starting_structure": "a measured one from the Crystallography Open Database"}, "values": {"bulk_modulus_in_GPa": 151, "shear_modulus_in_GPa": 86, "Young's_modulus_in_GPa": 217}, "notes_on_the_results": {"notes": ["Elastic constants in GPa (atoms relaxed under strains of about 1%): C₁₁ = 441, C₁₂ = 6.0, C₄₄ = 40.8.", "A polycrystal, by Hill's mean: bulk modulus 151 GPa, shear modulus 86.0 GPa, Young's modulus 217 GPa, Poisson's ratio 0.26. The crystal is so anisotropic that the mean is only a rough guide, since Reuss's and Voigt's bounds put the shear modulus between 60.5 and 112 GPa."]}, "run_times": {"this_calculation": ["The learned potential PET-OMat, finite-difference Hessian to precondition DFT's relaxation, 2 runs (7 atoms): 8 s each on 4 vCPUs (AMD EPYC).", "VASP, revTPSS relaxation in a fixed cell for the elastic constants, 2 runs (7 atoms, 16×16×16 k-mesh, 3 steps): 4.4 to 4.9 min each on 16 vCPUs (AMD EPYC).", "Together these used 2.5 vCPU-hours."]}}